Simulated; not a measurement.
{"formula": "Sc4MgZnAl2", "space_group": "R-3m", "property": "relaxed structure and formation energy", "method": {"name": "r²SCAN", "program": "dft", "known_error": "On alloys and other crystals with few anions or none in our tests, it missed measured formation enthalpies by 0.05 eV per atom and volumes by 1.5% on average. Its competing phases and elements may have used any of our builds. Put on one zero, their energies agreed within 0.13 meV per atom in nine of ten, but about one magnetic run in fifty ended in another state."}, "notes": ["A learned potential took the relaxation's first steps, and DFT finished it. No distortion of lower symmetry was looked for, except any that an order of spins or orbitals brings, so the crystal may be unstable against one.", "The hull is built from a list of measured and predicted phases of these elements, in the same method. Most of those were relaxed by a learned potential and then loosely by DFT, which in a few left the potential's cell as it was.", "In our tests the cohesive energies of 22 transition metals missed by 0.4 eV per atom on average, and a compound carries its elements' errors in proportion.", "The states at the Fermi level are averaged over about 0.1 eV.", "A label such as Sc1 counts that element's sites, in the structure's order.", "The formation energy is relative to hcp Sc (ferromagnetic in r²SCAN, unlike the real metal; the moments lower that metal by about 40 meV per Sc atom), hcp Mg, hcp Zn and fcc Al.", "Our list of phases has no other structure of this formula, so none was compared."], "structure": {"cell": {"a": 4.824, "c": 23.652}, "sites": [["Sc", "6c", 0, 0, 0.1294], ["Sc", "6c", 0, 0, 0.3802], ["Mg", "3a", 0, 0, 0], ["Zn", "3b", 0, 0, 0.5], ["Al", "6c", 0, 0, 0.2546]], "relaxed_in": "r²SCAN", "before_relaxation": {"source": "a calculated one from the Alexandria database", "space_group": "R-3m", "cell": {"a": 4.833, "c": 23.71}, "sites": [["Sc", "6c", 0, 0, 0.129], ["Sc", "6c", 0, 0, 0.3797], ["Mg", "3a", 0, 0, 0], ["Zn", "3b", 0, 0, 0.5], ["Al", "6c", 0, 0, 0.2541]]}}, "values": {"formation_energy_eV_per_atom": -0.382, "energy_above_hull_meV_per_atom": 0, "cohesive_energy_eV_per_atom": 3.69, "band_gap_eV": 0.0, "states_at_fermi_level_per_eV_per_atom": 0.63, "unenhanced_sommerfeld_coefficient_mJ_per_K2_per_mol_of_atoms": 1.48, "density_g_per_cm3": 3.38, "volume_Å3_per_atom": 19.86, "magnetic_order": "none", "dimensions_of_bonding": 3, "is_polar": false, "nearest_neighbours_Å": {"Sc–Zn": 2.83, "Sc–Al": 2.89, "Sc–Mg": 3.0}, "neighbours": {"Sc1": "3 Zn at 2.92 Å, 4 Al (1 at 2.96 and 3 at 3.03 Å), 1 Mg at 3.06 Å and 6 Sc (3 at 3.30 and 3 at 3.40 Å)", "Sc2": "1 Zn at 2.83 Å, 4 Al (3 at 2.89 and 1 at 2.97 Å), 3 Mg at 3.00 Å and 6 Sc (3 at 3.40 and 3 at 3.56 Å)", "Mg": "8 Sc (6 at 3.00 and 2 at 3.06 Å) and 6 Al at 3.35 Å", "Zn": "8 Sc (2 at 2.83 and 6 at 2.92 Å) [cube]", "Al": "8 Sc at 2.89 to 3.03 Å and 3 Mg at 3.35 Å"}, "shortest_distances_of_other_pairs_Å": {"Zn–Al": 3.48}, "lowest_mixture_of_other_formulas": [{"formula": "Sc3MgAl2", "space_group": "P-3m1", "share_of_atoms": 0.75, "formation_energy_eV_per_atom": -0.37, "structure_is_from": "our own calculations"}, {"formula": "ScZn", "space_group": "Pm-3m", "share_of_atoms": 0.25, "formation_energy_eV_per_atom": -0.407, "structure_is_from": "the Materials Project"}], "energy_above_that_mixture_meV_per_atom": -2}, "notes_on_the_results": {"notes": ["The relaxed crystal is itself among the listed phases, one from Alexandria.", "No lower state came from starting with parallel or opposed spins."]}, "run_times": {"relaxation_and_ground_state": ["The learned potential PET-MAD, first guess at the structure, which DFT may not use (8 atoms): 12 s on 4 vCPUs (AMD EPYC).", "r²SCAN single point, 11 runs (8 atoms): from 8 s (242 k-points, light settings) to 16 s (242 k-points, spin-polarised, light settings) on 4 vCPUs (AMD EPYC), summing to 2.2 min.", "r²SCAN single point, 6 runs (16 atoms, spin-polarised, light settings): from 7 s (121 k-points) to 18 s (128 k-points) on 16 vCPUs (AMD EPYC), summing to 62 s.", "r²SCAN relaxation (8 atoms, 256 k-points, 5 steps): 16 s on 4 vCPUs (AMD EPYC).", "r²SCAN single point with band energies (8 atoms, 256 k-points, bands at 154 k-points): 5 s on 16 vCPUs (AMD EPYC).", "Together these used 29 vCPU-minutes."]}}